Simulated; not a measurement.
{"formula": "La4YN5", "space_group": "I4", "property": "orbital make-up of the electronic states", "method": {"name": "r²SCAN, with Löwdin's projections of the states", "program": "our DFT code", "known_error": "In our tests on 61 crystals, our DFT code and VASP agreed within 0.05 eV on a centre and 1 point on a share nine times in ten, but another choice of orbitals often changes a share by 10 to 60% of itself, and typically moves a centre by 0.1 eV, or by 0.3 for an early metal's d and 0.7 for a metal's p."}, "notes": ["Our DFT code projects the states on free atoms' orbitals, made orthogonal by Löwdin's method, and our own script averages over energy, so counts and shares are approximate.", "A shell's centre is the mean energy of the middle 80% of its filled states, over all its element's atoms, and its marks are the means around their 10% and 90% points. Its count includes its share of the bonds, so a formally empty shell has one too.", "What a shell has below the lowest energy that is counted, as in the 2s bands of N, O and F, is left out, so its count can be short.", "Energies are from the valence-band top, and states are counted down to −12 eV. A shell may have gaps between its marks, so its centre is a mean and needn't be a level. Weight in a distant band can pull a mark far out, and the centre too.", "The shares of the highest filled and the lowest empty state are means over any states that are degenerate with them. Those within 0.3 eV can differ, since a flatter band nearby can outweigh that state.", "The rest of the states lies in shells that aren't named, such as most elements' outer s, or in no orbital, as between the atoms. Most metals' empty p shells aren't projected on, so their neighbours' counts and shares take in part of that weight.", "The d shells of La and Y are wide enough to take in part of the neighbours' states, so their weight in the filled states can be too high.", "The f shell of La is empty in the free atom, so its count is mixed in from other states, and its weight in the filled states depends much on the projection.", "r²SCAN puts the empty f levels of La too low, so their share of the lowest empty states can be too high."], "structure": {"cell": {"a": 8.135, "c": 5.432}, "sites": [["La", "8c", 0.1026, 0.2982, 0], ["Y", "2a", 0, 0, 0.4945], ["N", "2a", 0, 0, 0.0728], ["N", "8c", 0.0954, 0.2893, 0.5419]], "relaxed_in": "r²SCAN", "starting_structure": "a calculated one from the Alexandria database"}, "values": {"filled_shells": {"La 5d": {"electrons_per_atom": 1.6, "centre_eV": -1.69, "lower_mark_eV": -7.2, "upper_mark_eV": -0.6}, "La 4f": {"electrons_per_atom": 0.2, "centre_eV": -1.14, "lower_mark_eV": -5.1, "upper_mark_eV": -0.4}, "Y 4d": {"electrons_per_atom": 1.5, "centre_eV": -1.58, "lower_mark_eV": -7.0, "upper_mark_eV": -0.6}, "N 2p": {"electrons_per_atom": 4.0, "centre_eV": -1.28, "lower_mark_eV": -2.3, "upper_mark_eV": -0.4}}, "shares_within_0.3_eV_of_the_valence_band_top_percent": {"N 2p": 79, "La 5d": 7, "La 4f": 4, "Y 4d": 2, "the rest": 9}, "shares_within_0.3_eV_of_the_conduction_band_bottom_percent": {"La 5d": 77, "Y 4d": 12, "N 2p": 8, "La 4f": 3, "the rest": 1}, "shares_of_the_highest_filled_state_percent": {"N 2p": 84, "La 4f": 9, "La 5d": 1, "the rest": 6}, "shares_of_the_lowest_empty_state_percent": {"La 5d": 85, "Y 4d": 13, "N 2p": 1}}, "ground_state": {"method": "r²SCAN", "program": "our DFT code", "energy_above_hull_meV_per_atom": 31, "magnetic_order": "none"}, "notes_on_the_results": {"notes": ["The remaining notes are on the crystal's structure and ground state.", "At its size, the gap in r²SCAN is typically 20 to 40% too narrow, by our tests, and can be under half the real one."]}, "run_times": {"this_property": ["Our DFT code, r²SCAN single point with density of states (10 atoms, 7×7×7 k-mesh, 12×12×12 k-mesh for the density of states): 35 s on 16 vCPUs (AMD EPYC)."]}}